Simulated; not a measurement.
{"material": "amorphous SiO₂/largely crystalline HfO₂ with an oxide layer of 75% Be and 25% Sr", "family": "dipole layers between amorphous silica and largely crystalline hafnia", "design": {"dopant": "Be", "codopant": "Sr", "share": 25}, "added_cations_1e14_per_cm2": {"Be": 5.44, "Sr": 1.81}, "method": "Learned potentials made this structure. NEP89 quenched the two films, and PET-MAD relaxed them, and then, with every mass set to 25 u, melted the middle of the stack at 5000 K, held it at 3200 K for 4.5 ps, cooled it to 1400 K in 9 ps and then to 100 K, and relaxed it. r²SCAN at 500 eV (PAW, Γ point, dipole correction) then relaxed it for up to 12 steps, towards 0.12 eV/Å. Atoms tagged 0 stayed where the potentials put them, and those tagged 2 moved as one body. The undoped stacks' and crystalline oxides' values were calculated beforehand in the DFT code, with the same PAW files. A threshold shift is the vacuum step of a blank, which is the same stack with a layer of HfO₂, less this stack's.", "check_against_measurements": "This method missed its check: for six elements, differences between mean shifts were 0.32 V off, where 0.25 was allowed and predicting no change gives 0.44. That supports a large change's direction, and not its size. The other quantities are unchecked. No measured shift was compared for Be. Measured with Sr alone, in other stacks: the most negative of five caps of unknown dose (Kirsch et al., Applied Physics Letters, 2008), whose shifts were 0.25 to 0.6 V in size (Sivasubramani et al., VLSI Symposium 2007).", "limits": "There is no silicon channel, gate metal or fixed charge, and the layer was put at the interface by hand. The potentials have no explicit long-range electrostatics. PET-MAD's energies favour large dipoles more than r²SCAN's do, so it probably exaggerates differences between layers. The slab's free faces can set its gap. The melt's height is fixed by an assumed volume for each oxide, which the added thickness mostly repeats.", "note": "This is one small glass. Its step scatters from glass to glass by 0.6 to 1.2 V, depending on the layer, so only the mean of many is a prediction. A state's shares are as the DFT code divides it among the atoms, and another division would give other shares.", "zero_of_the_shifts": "The blank only adds HfO₂ to HfO₂, which should shift nothing, yet its vacuum step lies 0.26 ± 0.05 V from that of the stack with no layer, for an unknown cause. So the zero of these shifts is unsure by about that much, and those from the blank were mostly more negative than the measured ones.", "threshold_shift_of_all_cells_V": {"mean": -0.321, "standard_error": 0.072, "cells": 128, "mean_from_the_stack_with_no_layer": -0.056}, "r2SCAN": {"vacuum_step_hafnia_less_silica_eV": -1.532, "slab_gap_eV": 3.792, "highest_filled_state_shares": {"O": 0.92, "Si": 0.04, "Hf": 0.02, "Sr": 0.02, "Be": 0.0}, "lowest_empty_state_shares": {"O": 0.41, "Si": 0.0, "Hf": 0.58, "Sr": 0.0, "Be": 0.0}, "threshold_shift_V": 0.012, "largest_force_left_eV_per_angstrom": 0.078, "dopants": {"Be": {"effective_coordination_number": 2.93, "oxygen_bond_angstrom": 1.566, "share_of_its_oxygens_on_Si": 0.31, "share_of_its_oxygens_on_Hf": 0.69}, "Sr": {"effective_coordination_number": 5.55, "oxygen_bond_angstrom": 2.54, "share_of_its_oxygens_on_Si": 0.69, "share_of_its_oxygens_on_Hf": 0.54}}, "Si_O_Si_bridges": 43, "oxygens_on_one_Si": 10, "O_O_bonds": 0}, "structure_from_the_learned_potentials": {"cell_angstrom": [10.5, 10.5, 28.0], "elements": "O Si O Si O O O Si O O Si Si O O Si Si O Si O Si O O O O O O Si O O Si Si O Si O O O O O O O O O Si O Si Si Si Si O O O O O O O O Si Si O O O O Si Si O O Si O O O O Si O O Hf O Hf O O O O O O O Hf Hf O Hf O O O O O O O O O O O Hf O Hf O O O Hf Hf O Hf O Hf O O O O Hf O O O O O Hf Hf Hf O Hf O Hf O O O O O Hf Hf O Hf Hf Hf O Hf O Hf O Sr O O O O Be Be O Be O Be Be Be O O Sr", "tags": "1001101011100111000101100011100111001000000110010111100010001011001111101211211111111112221221112222222121112221222121212221111122212112222111221111111111111111", "positions_angstrom": [[5.508, 8.708, 13.113], [8.084, 5.656, 6.603], [2.458, 1.23, 7.799], [1.816, 2.643, 14.129], [4.037, 6.252, 10.006], [4.621, 7.228, 5.508], [2.335, 3.102, 9.852], [8.967, 0.831, 7.188], [3.608, 7.0, 12.623], [6.233, 8.185, 10.65], [2.63, 3.516, 11.356], [7.81, 8.662, 6.805], [7.625, 8.585, 8.438], [8.759, 6.966, 10.709], [2.988, 6.414, 11.263], [6.721, 9.327, 9.609], [8.011, 5.58, 8.232], [2.859, 3.557, 5.77], [8.404, 7.239, 6.276], [9.428, 8.073, 11.687], [5.014, 1.647, 7.246], [10.445, 7.657, 12.861], [8.593, 4.575, 12.966], [6.356, 9.006, 6.173], [0.539, 3.223, 7.968], [4.599, 8.04, 7.972], [5.619, 2.947, 11.011], [9.187, 4.462, 10.343], [3.159, 9.151, 14.115], [5.016, 5.669, 5.922], [3.93, 6.607, 8.398], [7.418, 10.467, 10.611], [1.23, 7.417, 9.179], [2.186, 5.048, 11.638], [9.648, 1.973, 6.239], [4.716, 5.544, 7.5], [1.151, 0.726, 10.45], [10.43, 6.488, 8.956], [6.643, 5.344, 5.838], [5.637, 10.237, 8.761], [2.336, 6.854, 8.156], [2.965, 3.714, 7.382], [6.07, 1.26, 8.393], [6.74, 4.081, 11.161], [4.219, 7.962, 13.794], [10.417, 3.417, 6.449], [4.815, 8.59, 6.442], [7.372, 1.005, 11.885], [9.85, 0.458, 8.482], [9.895, 9.429, 10.935], [8.48, 2.19, 11.648], [0.324, 1.947, 14.324], [1.796, 7.36, 10.711], [3.967, 4.629, 5.175], [7.546, 1.38, 7.746], [0.984, 8.976, 9.047], [6.554, 7.856, 12.225], [3.644, 0.997, 6.657], [3.87, 9.921, 6.227], [9.304, 4.615, 6.218], [4.227, 3.532, 11.491], [1.226, 3.705, 5.467], [9.048, 5.851, 9.506], [8.292, 3.835, 11.567], [8.76, 9.914, 6.4], [3.258, 1.998, 5.411], [0.219, 10.254, 9.668], [8.075, 8.553, 12.575], [5.765, 2.355, 9.524], [1.896, 2.59, 12.44], [7.512, 0.358, 13.389], [2.073, 2.758, 8.334], [1.546, 2.934, 19.177], [3.219, 9.039, 21.003], [10.253, 4.131, 18.352], [8.428, 2.801, 19.08], [1.467, 7.925, 21.288], [1.486, 8.198, 19.098], [9.204, 0.332, 17.895], [0.93, 7.395, 15.27], [3.542, 3.098, 17.093], [0.128, 2.442, 17.242], [3.895, 0.4, 17.629], [6.761, 7.879, 17.234], [3.016, 9.641, 18.861], [3.241, 4.341, 18.523], [4.9, 8.519, 19.091], [10.218, 0.012, 22.391], [8.466, 4.11, 22.817], [4.965, 4.109, 22.825], [3.107, 5.88, 17.072], [8.469, 1.304, 22.766], [1.469, 9.364, 22.815], [6.68, 0.717, 18.173], [5.914, 1.688, 11.993], [5.006, 3.02, 19.208], [10.216, 9.04, 21.002], [8.466, 9.362, 22.817], [4.967, 6.552, 22.768], [3.218, 5.259, 22.393], [10.214, 1.262, 20.807], [3.219, 0.009, 22.394], [1.464, 6.553, 22.76], [9.754, 9.627, 14.458], [1.463, 1.305, 22.764], [10.235, 9.433, 18.804], [1.342, 6.904, 17.169], [8.233, 6.262, 14.998], [6.717, 0.01, 22.394], [3.22, 3.79, 21.002], [8.465, 2.674, 21.291], [10.294, 5.442, 16.74], [6.713, 3.79, 21.004], [3.219, 1.263, 20.811], [4.968, 9.36, 22.821], [10.013, 0.944, 15.85], [6.712, 6.513, 20.812], [1.336, 5.333, 18.682], [6.715, 9.041, 21.001], [3.112, 8.495, 17.122], [10.217, 6.512, 20.807], [8.466, 7.925, 21.291], [6.716, 5.258, 22.395], [3.2, 10.448, 15.664], [8.378, 5.381, 18.372], [8.572, 6.707, 16.849], [1.336, 0.278, 18.811], [4.676, 7.138, 17.128], [1.47, 4.111, 22.817], [3.218, 6.513, 20.81], [4.97, 1.303, 22.77], [8.092, 1.254, 15.673], [8.468, 6.551, 22.761], [5.221, 1.995, 17.187], [6.685, 4.296, 18.802], [10.218, 3.788, 21.002], [4.967, 7.922, 21.292], [1.469, 2.674, 21.29], [10.218, 5.259, 22.39], [5.405, 0.872, 15.485], [6.726, 9.311, 18.692], [1.982, 4.078, 14.688], [4.966, 2.672, 21.294], [6.716, 1.264, 20.81], [0.187, 5.362, 14.08], [5.152, 5.574, 18.432], [1.316, 10.458, 16.155], [6.664, 6.376, 12.732], [2.868, 1.452, 14.463], [8.465, 9.678, 13.652], [6.852, 0.908, 14.888], [4.705, 7.235, 15.154], [0.087, 8.263, 14.351], [10.011, 8.054, 17.352], [7.703, 5.71, 13.629], [8.12, 1.439, 18.246], [1.119, 1.75, 18.299], [6.576, 3.443, 17.08], [8.436, 8.546, 19.294], [1.334, 0.073, 12.625]]}, "structure_after_r2SCAN": {"cell_angstrom": [10.5, 10.5, 28.0], "elements": "O Si O Si O O O Si O O Si Si O O Si Si O Si O Si O O O O O O Si O O Si Si O Si O O O O O O O O O Si O Si Si Si Si O O O O O O O O Si Si O O O O Si Si O O Si O O O O Si O O Hf O Hf O O O O O O O Hf Hf O Hf O O O O O O O O O O O Hf O Hf O O O Hf Hf O Hf O Hf O O O O Hf O O O O O Hf Hf Hf O Hf O Hf O O O O O Hf Hf O Hf Hf Hf O Hf O Hf O Sr O O O O Be Be O Be O Be Be Be O O Sr", "tags": "1001101011100111000101100011100111001000000110010111100010001011001111101211211111111112221221112222222121112221222121212221111122212112222111221111111111111111", "positions_angstrom": [[5.518, 8.666, 13.058], [8.084, 5.656, 6.603], [2.458, 1.23, 7.799], [1.844, 2.559, 14.07], [4.042, 6.211, 9.985], [4.621, 7.228, 5.508], [2.38, 3.073, 9.841], [8.967, 0.831, 7.188], [3.656, 6.902, 12.572], [6.214, 8.162, 10.608], [2.662, 3.504, 11.338], [7.81, 8.662, 6.805], [7.625, 8.585, 8.438], [8.718, 6.926, 10.671], [2.984, 6.372, 11.226], [6.713, 9.319, 9.594], [8.011, 5.58, 8.232], [2.859, 3.557, 5.77], [8.404, 7.239, 6.276], [9.41, 8.033, 11.627], [5.014, 1.647, 7.246], [10.438, 7.582, 12.772], [8.611, 4.53, 12.9], [6.356, 9.006, 6.173], [0.539, 3.223, 7.968], [4.599, 8.04, 7.972], [5.637, 2.966, 10.995], [9.24, 4.426, 10.293], [3.151, 9.054, 14.009], [5.016, 5.669, 5.922], [3.93, 6.607, 8.398], [7.41, 10.455, 10.587], [1.232, 7.419, 9.174], [2.153, 5.021, 11.598], [9.648, 1.973, 6.239], [4.716, 5.544, 7.5], [1.126, 0.725, 10.446], [10.43, 6.488, 8.956], [6.643, 5.344, 5.838], [5.637, 10.237, 8.761], [2.336, 6.854, 8.156], [2.965, 3.714, 7.382], [6.07, 1.26, 8.393], [6.783, 4.078, 11.086], [4.239, 7.892, 13.72], [10.417, 3.417, 6.449], [4.815, 8.59, 6.442], [7.377, 0.997, 11.846], [9.85, 0.458, 8.482], [9.866, 9.399, 10.894], [8.5, 2.16, 11.589], [0.345, 1.863, 14.212], [1.82, 7.36, 10.698], [3.967, 4.629, 5.175], [7.546, 1.38, 7.746], [0.984, 8.976, 9.047], [6.556, 7.806, 12.169], [3.644, 0.997, 6.657], [3.87, 9.921, 6.227], [9.304, 4.615, 6.218], [4.26, 3.583, 11.48], [1.226, 3.705, 5.467], [9.056, 5.826, 9.486], [8.325, 3.8, 11.497], [8.76, 9.914, 6.4], [3.258, 1.998, 5.411], [0.206, 10.247, 9.661], [8.068, 8.502, 12.522], [5.746, 2.344, 9.521], [1.953, 2.54, 12.391], [7.534, 0.315, 13.326], [2.073, 2.758, 8.334], [1.557, 2.757, 19.01], [3.212, 8.795, 20.814], [10.246, 3.989, 18.194], [8.408, 2.608, 18.89], [1.459, 7.681, 21.099], [1.481, 8.035, 18.929], [9.214, 0.17, 17.733], [0.96, 7.288, 15.139], [3.537, 2.969, 16.918], [0.125, 2.31, 17.09], [3.907, 0.275, 17.512], [6.761, 7.754, 17.098], [3.014, 9.506, 18.724], [3.246, 4.186, 18.358], [4.9, 8.352, 18.92], [10.21, -0.232, 22.202], [8.458, 3.865, 22.628], [4.957, 3.865, 22.636], [3.118, 5.764, 16.956], [8.461, 1.06, 22.577], [1.462, 9.119, 22.626], [6.68, 0.556, 17.975], [5.941, 1.719, 11.992], [5.005, 2.835, 19.033], [10.209, 8.795, 20.813], [8.458, 9.117, 22.628], [4.959, 6.308, 22.578], [3.211, 5.015, 22.204], [10.206, 1.018, 20.618], [3.212, -0.236, 22.205], [1.456, 6.309, 22.571], [9.757, 9.539, 14.366], [1.455, 1.061, 22.575], [10.234, 9.284, 18.654], [1.35, 6.767, 17.025], [8.254, 6.233, 14.886], [6.71, -0.234, 22.204], [3.212, 3.545, 20.813], [8.458, 2.43, 21.102], [10.281, 5.32, 16.603], [6.706, 3.546, 20.815], [3.211, 1.018, 20.622], [4.96, 9.116, 22.632], [10.015, 0.834, 15.707], [6.704, 6.269, 20.622], [1.338, 5.166, 18.526], [6.707, 8.797, 20.812], [3.107, 8.385, 16.974], [10.209, 6.268, 20.618], [8.458, 7.681, 21.102], [6.708, 5.014, 22.206], [3.196, 10.327, 15.568], [8.378, 5.223, 18.246], [8.573, 6.594, 16.745], [1.335, 0.127, 18.648], [4.681, 7.02, 17.026], [1.462, 3.867, 22.628], [3.211, 6.268, 20.621], [4.963, 1.059, 22.58], [8.086, 1.2, 15.615], [8.461, 6.306, 22.572], [5.219, 1.874, 17.024], [6.691, 4.134, 18.652], [10.21, 3.543, 20.813], [4.959, 7.678, 21.103], [1.461, 2.43, 21.101], [10.21, 5.015, 22.201], [5.411, 0.763, 15.334], [6.729, 9.172, 18.552], [1.989, 3.99, 14.648], [4.958, 2.428, 21.105], [6.708, 1.02, 20.62], [0.213, 5.27, 13.966], [5.163, 5.417, 18.29], [1.311, 10.349, 16.02], [6.659, 6.323, 12.666], [2.877, 1.35, 14.383], [8.463, 9.618, 13.577], [6.866, 0.845, 14.796], [4.725, 7.156, 15.064], [0.09, 8.17, 14.254], [10.019, 7.93, 17.188], [7.72, 5.664, 13.54], [8.11, 1.282, 17.982], [1.114, 1.596, 18.126], [6.563, 3.33, 16.912], [8.434, 8.367, 19.117], [1.404, -0.019, 12.571]]}, "run_times": ["melt and quench of 2 cells with the learned potential PET-MAD, 64 runs (160 atoms): 2,404 to 5,234 s each on 4 vCPUs (AMD EPYC, Intel Xeon).", "r²SCAN relaxation, 128 runs (160 atoms): 104 to 851 s each on 16 vCPUs (AMD EPYC, Intel Xeon).", "HSE06 single point, 4 runs (160 atoms): 372 to 573 s each on 16 vCPUs (AMD EPYC, Intel Xeon)."]}